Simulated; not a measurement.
{"title": "Diffusion of K through TiN, by Ti vacancies", "series": ["Guests in TiN, on the Ti site", "K in conducting nitrides, on a metal's site"], "method": "Plane-wave PAW DFT in our DFT code, in a neutral periodic cell of the ideal crystal, of fixed size, at 0 K, with no zero-point energy or spin–orbit coupling. The learned potential PET-OMat-S 1.0 proposed starting structures, and gives none of the values. r²SCAN relaxed them with quicker settings: a 2×2×2 k-mesh, a smearing of 0.2 eV, coarser grids, larger cores for a host's late metals, and plane waves that fade out around 390 eV. r²SCAN's energies are single points at those structures, on a 6×6×6 mesh (interpolated from a coarser one) with that cutoff at 510 eV and a search for lower electronic and magnetic states, and are extrapolated from a smearing of 0.1 eV to none. PBEsol, RPBE and optB86b-vdW gave single points on the coarse mesh, with spin only where r²SCAN has moments and with those structures stretched to each one's own lattice, and take r²SCAN's correction for the mesh.", "search": "The potential found 4 forms and tried 40 paths between them. r²SCAN then made 5 relaxations, screened the saddles that could matter by single points, and made 4 climbing-image elastic bands, from bent starts. No saddle's vibrations were calculated. The search allows one vacancy, within 5.4 Å of the guest, and at most one host atom on a wrong site, so it leaves out clusters of vacancies. This is diffusion through the perfect lattice, while in a real film grain boundaries are often much faster.", "definitions": "The migration barrier is the highest saddle of the lowest path found on which the guest can travel without end, over the defect's lowest form. The pair has to travel as a whole, so the vacancy must also get round the guest, or leave it and come back. A binding energy is positive where the two attract. The activation energies are the highest saddle over the lone guest on its site, with and without the cost of making the vacancy, and hold at low temperature while few guests are paired. But where a vacancy costs less than the binding energy, most guests on these sites are paired in equilibrium, so the one with equilibrium vacancies counts from the pair, and equals the migration barrier. Clusters aren't allowed for. A guest that prefers another sort of site has to pay that difference too. A removed host atom goes to a reservoir at either of two limits. Each is where the host meets that pure element (hexagonal close-packed Ti; N₂ gas) or, if that comes first, where the other element's vacancies cost nothing. Each method has its own limits, which are named as in r²SCAN. These are outer bounds, which ignore antisites, the host's other compounds and any that the guest would form. A relaxation volume is by how much the defect would swell a free crystal, and directions are on the conventional cell's three axes.", "known_errors": "Against measurements, the main method's activation energies with equilibrium vacancies, taken at a pure element's chemical potential or midway between the two and not at these records' narrower limits, were 51% off on average (2.25 eV, and at worst 101% too high, for Mo in MoSi₂) for 10 cases in TiC, ZrC, NbC, NiAl, MoSi₂, TiSi₂, CoSi₂ and TiN, and 9 were too high. That misses our mark for the values. The other functionals erred alike. The cell's size and the search's limits explain a part. The rest, which wasn't tested, is probably that real samples are off stoichiometry, and diffuse by clusters of defects or along boundaries. So diffusion in a real film may be many decades faster. The barrier wasn't checked apart from the other terms. In tests, a final mesh 1.6 times as dense moved 9 barriers by 0.01 eV on average (0.4% of their size, and 0.03 eV at most), and 21 vacancies' formation energies by 0.03 eV on average (1.4% of their size, and 0.13 eV at most). Cells of twice the size moved 14 barriers by 0.09 eV on average (3.0% of their size, and 0.39 eV at most), and 12 vacancies' formation energies by 0.07 eV on average (2.3% of their size, and 0.29 eV at most). VASP in our DFT code's place moved 7 barriers by 0.01 eV on average (0.3% of their size, and 0.02 eV at most), and 4 vacancies' formation energies by 0.01 eV on average (0.3% of their size, and 0.02 eV at most). The search can miss a lower path or form. Of 53 routes that a test searched again, twice as hard and with other potentials, 4 ended with a saddle or a resting form over 0.1 eV lower, and 2 with one that much higher, by up to 23% of the barrier. Binding energies are less sure in proportion. The denser mesh moved 7 of them by 0.03 eV on average (9% of their size, and 0.06 eV at most), and the larger cells moved 10 by 0.04 eV (10%, and 0.14 eV at most).", "host": {"name": "TiN", "structure": "rock salt", "space_group": "Fm-3m (225)", "r²SCAN lattice constants, Å": [4.232, 4.232, 4.232], "r²SCAN bulk modulus, GPa": 296, "supercell": "128 sites, at least 11.97 Å from their images", "formation energy, eV per atom": {"r²SCAN": -1.95, "PBEsol": -1.93, "RPBE": -1.52, "optB86b-vdW": -1.94}, "r²SCAN mean Bader charges, e": {"Ti": 1.83, "N": -1.83}, "r²SCAN chemical potentials, in eV from the pure elements'": {"Ti-rich (where N vacancies cost nothing)": {"Ti": -0.89, "N": -3.01}, "N-rich (where Ti vacancies cost nothing)": {"Ti": -3.11, "N": -0.8}}}, "values": {"migration barrier, eV": {"r²SCAN": 3.58, "PBEsol": 3.72, "RPBE": 3.21, "optB86b-vdW": 3.61}, "vacancy's formation energy, eV": {"against pure Ti": {"r²SCAN": 3.11, "PBEsol": 3.63, "RPBE": 2.75, "optB86b-vdW": 3.46}, "Ti-rich (where N vacancies cost nothing)": {"r²SCAN": 2.22, "PBEsol": 2.54, "RPBE": 1.76, "optB86b-vdW": 2.52}, "N-rich (where Ti vacancies cost nothing)": {"r²SCAN": 0.0, "PBEsol": 0.0, "RPBE": 0.0, "optB86b-vdW": 0.0}}, "activation energy with equilibrium vacancies, eV": {"Ti-rich (where N vacancies cost nothing)": {"r²SCAN": 5.79, "PBEsol": 6.26, "RPBE": 4.96, "optB86b-vdW": 6.12}, "N-rich (where Ti vacancies cost nothing)": {"r²SCAN": 3.58, "PBEsol": 3.72, "RPBE": 3.21, "optB86b-vdW": 3.61}}, "binding energy of the lowest pair, eV": {"r²SCAN": 0.01, "PBEsol": 0.0, "RPBE": 0.02, "optB86b-vdW": 0.01}, "activation energy at a fixed concentration of vacancies, eV": {"r²SCAN": 3.57, "PBEsol": 3.72, "RPBE": 3.19, "optB86b-vdW": 3.6}, "r²SCAN binding energy of a pair 5.18 Å apart, eV": 0.01, "the path's highest hop that moves the guest": {"in which": "the guest moves 2.71 Å", "its top over the lowest pair, eV": {"r²SCAN": 2.12, "PBEsol": 2.16, "RPBE": 1.87, "optB86b-vdW": 2.12}}, "directions": "That barrier is for travel in all three dimensions.", "agreement": "r²SCAN, PBEsol, RPBE and optB86b-vdW put the migration barrier from 3.21 to 3.72 eV, a spread of 14% of r²SCAN's value."}, "rates": {"about": "Each is log₁₀ of a rate in s⁻¹, as ν exp(−E/kT) with that functional's energy. ν is 6.7 THz, the frequency in a sine-shaped well of the limiting hop's r²SCAN height, length and mass. That leaves out the entropy and the number of equivalent hops, which can add two or more decades, and an error of 0.1 eV is 0.75 decades at 400 °C.", "one pair's passages over the highest saddle": {"100 °C": {"r²SCAN": -35.5, "PBEsol": -37.4, "RPBE": -30.5, "optB86b-vdW": -35.9}, "400 °C": {"r²SCAN": -13.9, "PBEsol": -15.0, "RPBE": -11.2, "optB86b-vdW": -14.2}, "800 °C": {"r²SCAN": -4.0, "PBEsol": -4.7, "RPBE": -2.2, "optB86b-vdW": -4.1}}}, "the lowest form, in r²SCAN": {"form": "The guest is on a site of Ti, 0.01 Å from its centre. Empty site: Ti (5.2 Å from the guest).", "guest's nearest atoms' distances, Å": {"N": [2.31, 2.31, 2.31, 2.31, 2.31, 2.32]}, "guest's Bader charge, e": 0.59, "guest's Bader volume, Å³": 11.2, "guest's moment, μB": 0.0, "relaxation volume, Å³": 6.8, "atoms around the guest (x y z from it, Å)": "N 0.01 0.01 2.31; N 0.01 2.31 -0.01; N 2.31 0.00 -0.01; N 0.00 -2.31 -0.02; N -2.31 0.00 -0.02; N 0.00 -0.01 -2.32; Ti 0.01 -2.12 2.13; Ti -2.12 0.00 2.13; Ti 2.13 2.13 -0.06; Ti 2.13 -2.13 -0.01; Ti -2.13 2.13 -0.01; Ti -2.13 -2.13 -0.01; Ti 0.00 2.13 -2.14; Ti 2.13 0.00 -2.14; Ti -2.13 0.00 -2.15; Ti 0.00 -2.13 -2.15; Ti 0.06 2.12 2.18; Ti 2.12 0.05 2.18"}, "the highest saddle, in r²SCAN": {"on a hop in which": "an atom of Ti moves 2.82 Å", "that atom's nearest atoms' distances, Å": {"N": [1.86, 1.87, 1.98, 2.14]}, "guest's nearest atoms' distances, Å": {"N": [2.29, 2.31, 2.32, 2.32, 2.36, 2.39], "Ti": [2.96, 2.96, 2.96]}, "guest's Bader charge, e": 0.61, "guest's Bader volume, Å³": 11.5, "guest's moment, μB": 0.0, "relaxation volume, Å³": 14.3, "atoms around the guest (x y z from it, Å)": "N 2.27 -0.30 0.00; N -0.06 2.31 0.07; N -0.08 -0.14 -2.32; N -0.11 -0.18 2.31; N -2.36 -0.14 -0.01; N -0.08 -2.39 -0.01; Ti -0.22 1.86 2.29; Ti -0.03 2.01 -2.18; Ti 2.06 -0.11 -2.12; Ti -2.18 2.02 -0.01; Ti 2.09 -0.21 2.11; Ti 2.03 -2.28 0.00; Ti -2.20 -0.13 -2.13; Ti -0.09 -2.25 2.11; Ti -2.24 -0.16 2.12; Ti -0.07 -2.25 -2.14; Ti -2.19 -2.24 -0.01"}, "path": {"about": "Energies here are r²SCAN's with the quicker settings, over form A, which is the lowest with the final ones. These hops can be repeated without end, and each round advances the guest by 1.5 Å along [1 -1 0] on average.", "forms": {"A": {"energy, eV": 0.0, "form": "The guest is on a site of Ti, 0.01 Å from its centre. Empty site: Ti (5.2 Å from the guest)."}, "B": {"energy, eV": 0.2, "form": "The guest is on a site of Ti, 0.14 Å from its centre. Empty site: Ti (2.9 Å from the guest)."}}, "hops": [{"from": "A", "to": "B", "in which": "an atom of Ti moves 2.82 Å", "top, eV": 3.58}, {"from": "B", "to": "B", "in which": "the guest moves 2.71 Å", "top, eV": 2.12}, {"from": "B", "to": "A", "in which": "an atom of Ti moves 2.82 Å", "top, eV": 3.58}]}, "run_times": ["r²SCAN relaxation of the perfect supercell, in our DFT code (128 atoms): 56 s on 16 vCPUs (AMD EPYC).", "r²SCAN single points at the full cutoff, on the fine mesh with a search for lower electronic states, and on the coarse mesh, in our DFT code, 2 runs (127 to 128 atoms): 344 to 407 s each on 32 vCPUs (AMD EPYC).", "single points in PBEsol, RPBE, optB86b-vdW, in our DFT code, 2 runs (127 to 128 atoms): 116 to 128 s each on 8 vCPUs (AMD EPYC).", "relaxations of a reference crystal or molecule in each functional, in our DFT code, 8 runs (2 atoms): 6 to 13 s each on 8 vCPUs (AMD EPYC).", "a search for forms and paths with the learned potential PET-OMat-S 1.0, which only proposes structures (127 atoms): 387 s on 8 vCPUs (Intel Xeon).", "a stretch of the search for the lowest path, which is many r²SCAN relaxations and elastic bands, in our DFT code (127 atoms): 75 s on one H100.", "r²SCAN single points at the full cutoff, on the fine mesh with a search for lower electronic states, and on the coarse mesh, in our DFT code, 4 runs (127 to 128 atoms): 35 to 45 s each on one H100.", "single points in PBEsol, RPBE, optB86b-vdW, in our DFT code, 2 runs (127 to 128 atoms): 12 to 18 s each on one H100.", "a search for single sites' forms with the learned potential PET-OMat-S 1.0, which only proposes structures, 2 runs (127 to 128 atoms): 64 to 436 s each on 4 vCPUs (AMD EPYC).", "r²SCAN relaxations of one site, in our DFT code, 2 runs (127 to 128 atoms): 64 to 139 s each on 8 vCPUs (AMD EPYC, Intel Xeon 6975P-C)."]}